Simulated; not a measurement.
{"formula": "Ag2MgTiSe4", "space_group": "I-4", "property": "piezoelectric response", "method": {"name": "r²SCAN+rVV10, from the Berry phases and stresses of strained cells, the Born charges and the vibrations at Γ, at 0 K, with the response to a field in r²SCAN", "program": "dft", "known_error": "In our tests of r²SCAN on three crystals like wurtzite, d₃₃ was 2 to 20% from the measured one, and a soft crystal's coefficients, or those whose electrons' and atoms' parts largely cancel, can be much further off."}, "notes": ["The coefficients are the independent ones of one domain, in Voigt's notation, with x along a and y in the plane of a and b. e is for a held strain, and d for a free crystal. Both change sign in the inverted crystal.", "The remaining notes are on the crystal's structure and ground state.", "r²SCAN+rVV10 puts Cu's and Ag's filled d levels too high, so such a compound's gap is typically 0.6 to 1.1 eV too narrow, and can close."], "caution": "Some of these results are doubtful; see the notes after them.", "structure": {"cell": {"a": 5.984, "c": 11.459}, "sites": [["Ag", "2a", 0, 0, 0], ["Ag", "2c", 0, 0.5, 0.25], ["Mg", "2b", 0, 0, 0.5], ["Ti", "2d", 0, 0.5, 0.75], ["Se", "8g", 0.2267, 0.2622, 0.6303]], "relaxed_in": "r²SCAN+rVV10", "starting_structure": "a calculated one from the Alexandria database"}, "values": {"largest_longitudinal_e_C_per_m2": 0.27, "largest_longitudinal_d_pC_per_N": 12.6, "largest_shear_d_pC_per_N": 25.6, "size_of_hydrostatic_d_pC_per_N": 0.0, "largest_longitudinal_g_mV_m_per_N": 127, "largest_thickness_coupling_k2_percent": 1.1, "largest_shear_thickness_coupling_k2_percent": null, "largest_clamped_film_e31f_C_per_m2": 0.36, "largest_harvesting_figure_GPa": 1.4, "e_C_per_m2": {"e14": 0.26, "e15": -0.08, "e31": -0.02, "e36": 0.17}, "d_pC_per_N": {"d14": 24.6, "d15": -7.2, "d31": -1.8, "d36": 13.8}, "elastic_constants_GPa": {"C11": 66.5, "C12": 50.1, "C13": 50.1, "C33": 61.4, "C44": 10.5, "C66": 12.4, "C16": 0.4}}, "ground_state": {"method": "r²SCAN+rVV10", "program": "dft", "energy_above_hull_meV_per_atom": 90, "magnetic_order": "none"}, "notes_on_the_results": {"notes": ["The longitudinal e is largest in size along (x, y, z) = (0.50, 0.64, 0.58), at +0.27 C/m². Of that, −0.75 comes from the electrons with the atoms held, and +1.02 from the atoms' shifts.", "A plate's most nearly longitudinal thickness vibration has a coupling k² of up to 1.1%, with the plate's normal along (x, y, z) = (0.49, 0.64, 0.59). Along it, the static permittivity with the cell held is 10.6, and the stiffness against stretching is 70 GPa. A shear thickness vibration's k² is too unsure to count as a result, since a small error in the forces would change it by more than a quarter.", "In a film that its substrate holds in the plane, the transverse coefficient e₃₁,f, which is the charge on its faces for a stretch in the plane, is up to 0.36 C/m² in size, with the film's normal along (x, y, z) = (0.59, 0.59, 0.55). With that normal, e₃₁,f is −0.36 C/m² for a stretch along (x, y, z) = (0.00, −0.68, 0.73), against −0.27 for one across that. Of the −0.36, +0.94 comes from the electrons with the atoms held, and −1.30 from the atoms' shifts. The harvesting figure e₃₁,f²/ε is up to 1.4 GPa, with the normal along (x, y, z) = (0.59, 0.59, 0.56), where the film's relative permittivity is 10.8.", "In size, the largest longitudinal d is 12.6 pC/N, along (x, y, z) = (0.49, 0.65, 0.58). The largest voltage coefficient g of a plate with electrodes on its faces, which is d over the free crystal's permittivity, both along its normal, is 127 mV m/N, along (x, y, z) = (0.48, 0.64, 0.60). The largest shear coefficient of any cut is 25.6 pC/N in size, with the field along (x, y, z) = (0.60, 0.80, 0.00), and the shear in a plane that contains the field. The crystal isn't polar, so an equal pressure on all sides gives no polarisation.", "Those oversensitive figures came out as follows: the shear k² 6.6%.", "The electrons' and the atoms' parts largely cancel, so e and the figures that follow from it are rough."]}, "run_times": {"this_property": ["r²SCAN+rVV10 finite-difference Γ-point phonons with their ground state (8 atoms, 75 k-points): 77 s on 16 vCPUs (Intel Xeon).", "r²SCAN DFPT permittivity and Born charges with their ground state (8 atoms, 75 k-points, further k-points of its own for the field's response): 18 s on 16 vCPUs (Intel Xeon).", "r²SCAN+rVV10 single point with Berry-phase polarisation, 3 runs (8 atoms, 6×6×6 k-mesh): 44 to 57 s each on 4 vCPUs (Intel Xeon), summing to 2.6 min.", "r²SCAN+rVV10 single point with Berry-phase polarisation, 2 runs (8 atoms, 6×6×6 k-mesh): 28 to 36 s each on 16 vCPUs (Intel Xeon).", "Together these used 53 vCPU-minutes."]}}